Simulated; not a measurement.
{"formula": "Cu3NiO(PO4)2", "space_group": "P2_1/c", "property": "orbital make-up of the electronic states", "method": {"name": "r²SCAN+U (U = 3 eV on Cu and 2.4 eV on Ni), with Löwdin's projections of the states", "program": "our DFT code", "known_error": "In our tests on eleven compounds of Cr to Ni, VASP's U, which acts on other orbitals than our DFT code's, gave the d states 1 to 9 points more of the valence edge, in one made the lowest empty state another band's, and moved the d states' centre up by up to 0.4 eV and the anion's p down by up to 0.6 in the five where those were compared, while another choice of orbitals often changes a share by 10 to 60% of itself."}, "notes": ["Our DFT code projects the states on free atoms' orbitals, made orthogonal by Löwdin's method, and our own script averages over energy, so counts and shares are approximate.", "A shell's centre is the mean energy of the middle 80% of its filled states, over all its element's atoms, and its marks are the means around their 10% and 90% points. Its count includes its share of the bonds, so a formally empty shell has one too.", "What a shell has below the lowest energy that is counted, as in the 2s bands of N, O and F, is left out, so its count can be short.", "Energies are from the valence-band top, and states are counted down to −12 eV. A shell may have gaps between its marks, so its centre is a mean and needn't be a level. Weight in a distant band can pull a mark far out, and the centre too.", "The U lowers the filled states of the shell that it acts on and raises the empty ones, so these figures depend on its size.", "The shares of the highest filled and the lowest empty state are means over any states that are degenerate with them. Those within 0.3 eV can differ, since a flatter band nearby can outweigh that state.", "The rest of the states lies in shells that aren't named, such as most elements' outer s, or in no orbital, as between the atoms. Most metals' empty p shells aren't projected on, so their neighbours' counts and shares take in part of that weight.", "The remaining notes are on the crystal's structure and ground state.", "In our tests on ten oxides and oxychlorides of divalent Cu, the gap in r²SCAN with a U missed measured ones by 0.4 eV on average, and was from 1.0 too narrow to 0.4 too wide.", "r²SCAN+U can choose the wrong magnetic order, or give one to a crystal that really has none.", "Where Cu is beyond divalent, the gap and the moments can be false: r²SCAN with a U gave both to LaCuO₃, whose films are paramagnetic metals (Wang et al., arXiv:2504.07369, 2025)."], "caution": "The crystal's structure or ground state is in some doubt; see the notes after the results.", "values": {"filled_shells": {"Cu 3d": {"electrons_per_atom": 9.2, "centre_eV": -3.31, "lower_mark_eV": -5.6, "upper_mark_eV": -1.4}, "Ni 3d": {"electrons_per_atom": 8.2, "centre_eV": -2.59, "lower_mark_eV": -5.3, "upper_mark_eV": -1.0}, "P 3p": {"electrons_per_atom": 1.0, "centre_eV": -5.72, "lower_mark_eV": -7.0, "upper_mark_eV": -2.5}, "O 2p": {"electrons_per_atom": 5.1, "centre_eV": -3.43, "lower_mark_eV": -7.0, "upper_mark_eV": -0.7}}, "shares_within_0.3_eV_of_the_valence_band_top_percent": {"O 2p": 70, "Cu 3d": 23, "Ni 3d": 4, "the rest": 3}, "shares_within_0.3_eV_of_the_conduction_band_bottom_percent": {"Cu 3d": 69, "O 2p": 24, "P 3p": 1, "the rest": 7}, "shares_of_the_highest_filled_state_percent": {"O 2p": 71, "Cu 3d": 22, "Ni 3d": 4, "the rest": 3}, "shares_of_the_lowest_empty_state_percent": {"Cu 3d": 69, "O 2p": 22, "P 3p": 1, "the rest": 7}}, "structure": {"cell": {"a": 8.214, "b": 9.865, "c": 9.761, "beta": 126.38}, "sites": [["Cu", "4e", 0.0761, 0.0521, 0.4017], ["Cu", "4e", 0.2593, 0.1891, 0.2522], ["Cu", "4e", 0.4222, 0.6072, 0.875], ["Ni", "4e", 0.2691, 0.6446, 0.5018], ["P", "4e", 0.0319, 0.1569, 0.864], ["P", "4e", 0.3887, 0.5989, 0.2465], ["O", "4e", 0.0038, 0.752, 0.2832], ["O", "4e", 0.1088, 0.019, 0.8521], ["O", "4e", 0.1642, 0.5629, 0.108], ["O", "4e", 0.1662, 0.6351, 0.6543], ["O", "4e", 0.1781, 0.2354, 0.0292], ["O", "4e", 0.3195, 0.062, 0.4214], ["O", "4e", 0.4146, 0.6779, 0.3942], ["O", "4e", 0.4501, 0.6923, 0.155], ["O", "4e", 0.4864, 0.53, 0.6974]], "relaxed_in": "r²SCAN+U (U = 3 eV on Cu and 2.4 eV on Ni)", "starting_structure": "a calculated one from the Materials Project"}, "ground_state": {"method": "r²SCAN+U", "program": "our DFT code", "energy_above_hull_meV_per_atom": 0, "magnetic_order": "antiferromagnetic"}, "notes_on_the_results": {"notes": ["The remaining notes are on the crystal's structure and ground state.", "The electrons with a U may settle in several states, and this is the lowest that a search found in this cell."]}, "run_times": {"this_property": ["Our DFT code, r²SCAN+U single point with density of states (60 atoms, 48 k-points, 294-point k-mesh for the density of states, spin-polarised): 12 min on 16 vCPUs (AMD EPYC)."]}}